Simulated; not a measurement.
{"formula": "Y2Ni2Si2C", "space_group": "C2/m", "property": "optical response and colour of a metal", "method": {"name": "r²SCAN", "program": "dft", "known_error": "In our tests on 21 metals, its reflectance near 633 nm missed the measured one by 4 percentage points in the median, but by 19 to 28 in copper, TiN and AuAl₂, and in an earlier test by 38 in VN."}, "notes": ["The spectrum is that of independent particles, without local fields or spin–orbit coupling. The free electrons' damping isn't calculated, but taken as 0.1 eV. The transitions between bands are smeared by 0.1 eV, and their lifetimes, which would smooth peaks and dips, are left out.", "A reflectance is a flat surface's at normal incidence, and the colour is that of its mirror reflection in daylight. They and ε are means over polarisations. The film is free-standing and has that mean ε, and the sunlight is AM1.5G. The sphere is far smaller than the wavelength, and a value for a range is a mean over photon energy.", "The lowest plasmon is taken as the first energy at which ε₁ rises through zero with an ε₂ under 2, or under 5 if that zero is sharp. The strongest peak of energy loss can lie far higher. Over 8 eV ε₁ often grazes zero, so the plasmon can be many eV wide, and another zero could have counted. Its energy hasn't been tested against measurement."], "structure": {"cell": {"a": 10.451, "b": 3.898, "c": 6.781, "beta": 128.44}, "sites": [["Y", "4i", 0.4369, 0, 0.1693], ["Ni", "4i", 0.2026, 0, 0.3018], ["Si", "4i", 0.1534, 0, 0.6004], ["C", "2a", 0, 0, 0]], "relaxed_in": "r²SCAN", "starting_structure": "a calculated one from the Alexandria database"}, "values": {"unscreened_plasma_energy_of_free_electrons_eV": 3.79, "least_unscreened_plasma_energy_over_polarisations_eV": 2.99, "polarisation_of_plasmon_and_onset": "in the direction in which the crystal conducts best", "lowest_plasmon_eV": 16.18, "interband_onset_eV": null, "reflectance_percent": {"450 nm": 40, "550 nm": 42, "633 nm": 43, "650 nm": 42}, "permittivity_at_633_nm": {"ε1": 2.9, "ε2": 12}, "interband_ε2": {"0.5 eV": 52, "0.75 eV": 33, "1 eV": 25, "1.25 eV": 20, "1.5 eV": 14, "2 eV": 12, "3 eV": 12, "5 eV": 8.7}, "colour_CIELAB": {"L*": 71, "a*": 1, "b*": 2, "C*": 2}, "sunlight_absorbed_by_an_opaque_piece_percent": 48, "daylight_through_a_10_nm_film_percent": 36, "width_of_hyperbolic_range_eV": 0.0, "absorption_of_a_small_sphere_in_water_um2_per_um3": {"400 to 700 nm": 17, "700 to 1350 nm": 8.6}, "mean_interband_ε2_from_800_to_2500_nm": 26}, "ground_state": {"method": "r²SCAN", "program": "dft", "energy_above_hull_meV_per_atom": 92, "magnetic_order": "none"}, "notes_on_the_results": {"notes": ["The free electrons' plasma energy is 3.79 eV (4.6 perpendicular to the bc plane, 3.6 along b and 3.0 along c). The plasmon is given for light polarised in the direction in which the crystal conducts best. That polarisation's ε₁ first rises through zero at 1.75 eV, but with an ε₂ of 11 that is too damped to count as a plasmon. The lowest zero that is sharp, or has little loss, is the plasmon at 16.18 eV.", "For light polarised in the direction in which the crystal conducts best, the ε₂ of the transitions between bands is already over 1 at 0.3 eV, the lowest energy that is looked at, so no onset is given. A clear window, in which it stays under 1 just above the plasmon, is looked for only where the plasmon lies under 5 eV.", "At 633 nm, depending on the polarisation, the reflectance runs from 38 to 46%, a contrast of 8 points.", "The absorption of a small sphere of it in water has no strong, clear peak between 0.5 and 5 eV, but rises to 51 μm² per μm³ by 5 eV. The sphere's plasmon needs ε₁ near −3.5 and a small ε₂.", "From 4.55 eV to 6.59 eV, ε₁ is negative for one polarisation and positive for another, and that is the widest of several such stretches. But to count as hyperbolic it has to be larger in size than ε₂ in both, and no such range is 0.05 eV wide. Within that stretch it comes nearest at 5.97 eV, where ε is −1.3 + 8.0i along a and 1.2 + 7.1i perpendicular to the ab plane."]}, "run_times": {"this_property": ["r²SCAN single point with independent-particle optics (7 atoms, 576 k-points, 90 bands, k·p interpolation between the k-points): 2.2 min on 4 vCPUs (Intel Xeon)."]}}